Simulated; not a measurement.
{"formula": "CrNi5Pt6", "space_group": "Immm", "property": "orbital make-up of the electronic states", "method": {"name": "r²SCAN, with Löwdin's projections of the states", "program": "our DFT code", "known_error": "In our tests on 61 crystals, our DFT code and VASP agreed within 0.05 eV on a centre and 1 point on a share nine times in ten, but another choice of orbitals often changes a share by 10 to 60% of itself, and typically moves a centre by 0.1 eV, or by 0.3 for an early metal's d and 0.7 for a metal's p."}, "notes": ["Our DFT code projects the states on free atoms' orbitals, made orthogonal by Löwdin's method, and our own script averages over energy, so counts and shares are approximate.", "A shell's centre is the mean energy of the middle 80% of its filled states, over all its element's atoms, and its marks are the means around their 10% and 90% points. Its count includes its share of the bonds, so a formally empty shell has one too.", "Energies are from the Fermi level, and states are counted down to −12 eV, or −17 for Cr 3d. A shell may have gaps between its marks, so its centre is a mean and needn't be a level. Weight in a distant band can pull a mark far out, and the centre too.", "Densities of states are of both spins, and are converged to about 5%, except beside narrow peaks and in dips. Those at the Fermi level are averaged over about 0.1 eV, so beside a steep edge they take in its tail.", "The rest of the states lies in shells that aren't named, such as most elements' outer s, or in no orbital, as between the atoms. Most metals' empty p shells aren't projected on, so their neighbours' counts and shares take in part of that weight.", "These states are calculated without spin–orbit coupling, which would split Pt 5d.", "The remaining notes are on the crystal's structure and ground state.", "r²SCAN puts the magnetic metals Cr, Fe and Co too low in energy beside many of their compounds, so one that has been made can seem unstable, most of all where that element is among its competing phases.", "r²SCAN can give a metal moments that are too large, or that the real one lacks, and can choose the wrong order."], "values": {"filled_shells": {"Cr 3d": {"electrons_per_atom": 4.9, "centre_eV": -2.4, "lower_mark_eV": -5.4, "upper_mark_eV": -0.4}, "Ni 3d": {"electrons_per_atom": 8.7, "centre_eV": -2.03, "lower_mark_eV": -4.4, "upper_mark_eV": -0.6}, "Pt 5d": {"electrons_per_atom": 9.0, "centre_eV": -3.83, "lower_mark_eV": -6.0, "upper_mark_eV": -1.2}}, "states_at_the_fermi_level_per_eV_per_atom": 1.02, "mean_states_per_eV_per_atom_in_ranges_from_the_fermi_level": {"−1.5 to 0 eV": 1.5, "−0.3 to 0 eV": 1.06, "0 to 0.3 eV": 0.95, "0 to 1.5 eV": 0.62}, "shares_at_the_fermi_level_percent": {"Ni 3d": 54, "Pt 5d": 26, "Cr 3d": 11, "the rest": 9}, "states_at_the_fermi_level_per_eV_per_atom_of_its_element": {"Cr 3d": 1.37, "Ni 3d": 1.33, "Pt 5d": 0.53}}, "structure": {"cell": {"a": 3.837, "b": 7.21, "c": 11.536}, "sites": [["Cr", "2a", 0, 0, 0], ["Ni", "2d", 0.5, 0, 0.5], ["Ni", "4i", 0, 0, 0.331], ["Ni", "4j", 0.5, 0, 0.1653], ["Pt", "4h", 0, 0.2449, 0.5], ["Pt", "8l", 0, 0.2526, 0.1673]], "relaxed_in": "r²SCAN", "starting_structure": "a calculated one from the Alexandria database"}, "ground_state": {"method": "r²SCAN", "program": "our DFT code", "energy_above_hull_meV_per_atom": 10, "magnetic_order": "ferrimagnetic"}, "notes_on_the_results": {"notes": ["Within 1.5 eV of the Fermi level the density of states, per eV and atom and averaged over about 0.1 eV, is highest (2.08) at −1.40 eV. Within 1.5 eV of the Fermi level it is lowest (0.28) at +1.30 eV."]}, "run_times": {"this_property": ["Our DFT code, r²SCAN single point with density of states (12 atoms, 11×11×11 k-mesh, 19×19×19 k-mesh for the density of states, spin-polarised): 13 min on 16 vCPUs (Intel Xeon)."]}}